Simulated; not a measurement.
{"formula": "CsBiSiS4", "space_group": "P2_1/c", "property": "Raman spectrum", "method": {"name": "harmonic modes at Γ, from force constants by displacements in r²SCAN+rVV10, and Born charges and Raman tensors by perturbation theory in r²SCAN, with Placzek's formula for a powder's areas at 532 nm and 300 K, off resonance", "program": "The DFT code, with our own scripts for the modes, their symmetries and their areas", "known_error": "In our tests on 40 insulators, half of 110 measured Raman lines were met within 1.4%, and nine in ten within 7%; the line of largest area was the one that is measured strongest in 8 of 10 crystals (whose spectra we took from memory), and no efficiency was set against a measured one."}, "notes": ["Strongest means of largest area. Widths aren't calculated, and a narrow line may stand taller.", "Only a few kinds of bond are examined in naming a mode's motion, so it may also stretch others.", "The vibrations are calculated without spin–orbit coupling, which can shift them with such heavy atoms.", "The remaining notes are on the crystal's structure and ground state.", "Without spin–orbit coupling, the gap in r²SCAN+rVV10 of a compound of Pb, Bi or Po can be far wider than the real one, as it is in PbTe and Bi₂Te₃.", "With spin–orbit coupling a gap in r²SCAN+rVV10 is usually too narrow, so it needn't be nearer the real one than the gap without."], "caution": "Some of these results are doubtful; see the notes after them.", "values": {"lines_allowed_by_symmetry": 42, "strongest_line_cm-1": 79, "strongest_line_percent_of_area": 35, "strongest_line_efficiency_1e-9_per_cm_per_sr": 2300, "total_efficiency_1e-9_per_cm_per_sr": 6600, "lines": [{"frequency_cm-1": 32, "symmetry": "Ag", "area_percent_of_strongest": null, "kinetic_energy_and_motion": "Cs 70%, S 17%"}, {"frequency_cm-1": 38, "symmetry": "Bg", "area_percent_of_strongest": null, "kinetic_energy_and_motion": "Cs 90%"}, {"frequency_cm-1": 41, "symmetry": "Ag", "area_percent_of_strongest": null, "kinetic_energy_and_motion": "Cs 66%, Bi 26%"}, {"frequency_cm-1": 42, "symmetry": "Ag", "area_percent_of_strongest": null, "kinetic_energy_and_motion": "Bi 77%"}, {"frequency_cm-1": 46, "symmetry": "Bg", "area_percent_of_strongest": null, "kinetic_energy_and_motion": "Cs 48%, Bi 38%"}, {"frequency_cm-1": 55, "symmetry": "Bg", "area_percent_of_strongest": 1, "kinetic_energy_and_motion": "Cs 57%, Bi 27%"}, {"frequency_cm-1": 59, "symmetry": "Ag", "area_percent_of_strongest": 8, "kinetic_energy_and_motion": "Bi 62%, Cs 34%"}, {"frequency_cm-1": 62, "symmetry": "Ag", "area_percent_of_strongest": 16, "kinetic_energy_and_motion": "Cs 80%"}, {"frequency_cm-1": 62, "symmetry": "Bg", "area_percent_of_strongest": 18, "kinetic_energy_and_motion": "Bi 72%, Cs 18%"}, {"frequency_cm-1": 68, "symmetry": "Ag", "area_percent_of_strongest": 3, "kinetic_energy_and_motion": "Bi 83%"}, {"frequency_cm-1": 71, "symmetry": "Bg", "area_percent_of_strongest": "<1", "kinetic_energy_and_motion": "Cs 58%, Bi 37%"}, {"frequency_cm-1": 77, "symmetry": "Bg", "area_percent_of_strongest": 3, "kinetic_energy_and_motion": "S 53%, Bi 24%"}, {"frequency_cm-1": 79, "symmetry": "Ag", "area_percent_of_strongest": 100, "kinetic_energy_and_motion": "S 63%, Cs 21%; stretches Bi–S"}, {"frequency_cm-1": 96, "symmetry": "Bg", "area_percent_of_strongest": "<1", "kinetic_energy_and_motion": "Bi 52%, S 34%"}, {"frequency_cm-1": 104, "symmetry": "Ag", "area_percent_of_strongest": 2, "kinetic_energy_and_motion": "S 74%"}, {"frequency_cm-1": 112, "symmetry": "Bg", "area_percent_of_strongest": 5, "kinetic_energy_and_motion": "S 84%; turns SiS₄ groups"}, {"frequency_cm-1": 131, "symmetry": "Ag", "area_percent_of_strongest": 1, "kinetic_energy_and_motion": "S 84%"}, {"frequency_cm-1": 136, "symmetry": "Bg", "area_percent_of_strongest": 7, "kinetic_energy_and_motion": "S 78%, Si 17%; shifts SiS₄ groups"}, {"frequency_cm-1": 141, "symmetry": "Ag", "area_percent_of_strongest": 32, "kinetic_energy_and_motion": "S 76%, Si 19%; shifts SiS₄ groups"}, {"frequency_cm-1": 153, "symmetry": "Bg", "area_percent_of_strongest": 2, "kinetic_energy_and_motion": "S 87%; turns SiS₄ groups"}, {"frequency_cm-1": 158, "symmetry": "Ag", "area_percent_of_strongest": 4, "kinetic_energy_and_motion": "S 94%; turns SiS₄ groups"}, {"frequency_cm-1": 162, "symmetry": "Bg", "area_percent_of_strongest": "<1", "kinetic_energy_and_motion": "S 71%, Bi 18%; stretches Bi–S"}, {"frequency_cm-1": 174, "symmetry": "Ag", "area_percent_of_strongest": 8, "kinetic_energy_and_motion": "S 83%, Si 15%; stretches Bi–S"}, {"frequency_cm-1": 181, "symmetry": "Bg", "area_percent_of_strongest": "<1", "kinetic_energy_and_motion": "S 86%; turns SiS₄ groups"}, {"frequency_cm-1": 191, "symmetry": "Bg", "area_percent_of_strongest": 3, "kinetic_energy_and_motion": "S 92%; bends SiS₄ groups"}, {"frequency_cm-1": 198, "symmetry": "Ag", "area_percent_of_strongest": 5, "kinetic_energy_and_motion": "S 91%; bends SiS₄ groups"}, {"frequency_cm-1": 216, "symmetry": "Bg", "area_percent_of_strongest": 3, "kinetic_energy_and_motion": "S 91%; bends SiS₄ groups"}, {"frequency_cm-1": 232, "symmetry": "Ag", "area_percent_of_strongest": 5, "kinetic_energy_and_motion": "S 93%; bends SiS₄ groups"}, {"frequency_cm-1": 243, "symmetry": "Bg", "area_percent_of_strongest": 1, "kinetic_energy_and_motion": "S 93%; bends SiS₄ groups"}, {"frequency_cm-1": 244, "symmetry": "Ag", "area_percent_of_strongest": 4, "kinetic_energy_and_motion": "S 91%; bends SiS₄ groups"}, {"frequency_cm-1": 258, "symmetry": "Ag", "area_percent_of_strongest": 18, "kinetic_energy_and_motion": "S 89%; bends SiS₄ groups"}, {"frequency_cm-1": 274, "symmetry": "Bg", "area_percent_of_strongest": "<1", "kinetic_energy_and_motion": "S 92%; bends SiS₄ groups"}, {"frequency_cm-1": 283, "symmetry": "Ag", "area_percent_of_strongest": 14, "kinetic_energy_and_motion": "S 93%; bends SiS₄ groups"}, {"frequency_cm-1": 291, "symmetry": "Bg", "area_percent_of_strongest": "<1", "kinetic_energy_and_motion": "S 93%; bends SiS₄ groups"}, {"frequency_cm-1": 394, "symmetry": "Bg", "area_percent_of_strongest": 1, "kinetic_energy_and_motion": "S 99%; stretches Si–S symmetrically"}, {"frequency_cm-1": 394, "symmetry": "Ag", "area_percent_of_strongest": 11, "kinetic_energy_and_motion": "S 99%; stretches Si–S symmetrically"}, {"frequency_cm-1": 496, "symmetry": "Ag", "area_percent_of_strongest": 2, "kinetic_energy_and_motion": "Si 61%, S 39%; stretches Si–S antisymmetrically"}, {"frequency_cm-1": 501, "symmetry": "Bg", "area_percent_of_strongest": "<1", "kinetic_energy_and_motion": "Si 62%, S 38%; stretches Si–S antisymmetrically"}, {"frequency_cm-1": 523, "symmetry": "Ag", "area_percent_of_strongest": "<1", "kinetic_energy_and_motion": "Si 63%, S 37%; stretches Si–S antisymmetrically"}, {"frequency_cm-1": 525, "symmetry": "Bg", "area_percent_of_strongest": 3, "kinetic_energy_and_motion": "Si 64%, S 36%; stretches Si–S antisymmetrically"}, {"frequency_cm-1": 546, "symmetry": "Ag", "area_percent_of_strongest": 2, "kinetic_energy_and_motion": "Si 65%, S 34%; stretches Si–S antisymmetrically"}, {"frequency_cm-1": 558, "symmetry": "Bg", "area_percent_of_strongest": "<1", "kinetic_energy_and_motion": "Si 65%, S 35%; stretches Si–S antisymmetrically"}], "optical_modes_by_where_symmetry_allows_them": {"Raman": "21Ag + 21Bg", "infrared": "20Au + 19Bu"}, "mean_electronic_permittivity": 5.23}, "structure": {"cell": {"a": 9.348, "b": 6.856, "c": 12.892, "beta": 109.01}, "sites": [["Cs", "4e", 0.0676, 0.2492, 0.3917], ["Bi", "4e", 0.448, 0.6606, 0.6307], ["Si", "4e", 0.3244, 0.7492, 0.3482], ["S", "4e", 0.1888, 0.7436, 0.4506], ["S", "4e", 0.2844, 0.5172, 0.2341], ["S", "4e", 0.2929, 0.4887, 0.756], ["S", "4e", 0.4406, 0.2169, 0.0533]], "relaxed_in": "r²SCAN+rVV10", "starting_structure": "a measured one from the Crystallography Open Database"}, "ground_state": {"method": "r²SCAN+rVV10", "program": "dft", "energy_above_hull_meV_per_atom": 0, "magnetic_order": "none"}, "notes_on_the_results": {"notes": ["Its lines under 50 cm⁻¹ aren't counted among the strongest, in the shares or in the efficiencies. They lie close to the laser's own line, and their areas go nearly as the inverse square of an unsure frequency. As calculated, and in percent of the strongest line above 50 cm⁻¹, those areas are 46 at 32, 1 at 38, 11 at 41, 14 at 42 and 6 at 46 cm⁻¹.", "In the vibration at 79 cm⁻¹, with the largest move of an atom taken as 0.1 Å, the first-order changes of length include −0.05 to +0.11 Å for Bi–S (2.76 to 3.28 Å long, and changing most at 3.21) and −0.09 to +0.05 Å for Cs–S (3.44 to 3.78 Å long, and changing most at 3.75).", "For the three strongest lines above 50 cm⁻¹, the sites with at least 15% of the kinetic energy are: S2 (38%), Cs (21%) and S3 (17%) in the Ag line at 79 cm⁻¹; S4 (27%), S3 (22%), S1 (22%) and Si (19%) in the Ag line at 141 cm⁻¹; Bi (72%) and Cs (18%) in the Bg line at 62 cm⁻¹. An element's sites are numbered in the structure's order.", "With a least direct gap of only 2.74 eV in r²SCAN+rVV10, the Raman strengths are rough, and in our test a gap of 1.2 eV gave ZnO the wrong strongest line. They grow fast as a gap narrows, so any error in the gap shows in them, and a laser of 2.33 eV that is near the real gap, or above it, gives other strengths, by resonance.", "A separate calculation of its harmonic spectrum, by frozen waves, found no imaginary mode at its own wavevectors."]}, "run_times": {"this_property": ["r²SCAN+rVV10 finite-difference Γ-point phonons with their ground state (28 atoms, 24 k-points): 8.8 min on 16 vCPUs (Intel Xeon).", "r²SCAN DFPT permittivity and Born charges with their ground state (28 atoms, 24 k-points, further k-points of its own for the field's response): 98 s on 16 vCPUs (Intel Xeon).", "r²SCAN DFPT Raman tensors and χ⁽²⁾ with their ground state (28 atoms, 24 k-points, 60-point k-mesh for the density and further k-points of its own for the field's response): 9.7 min on 16 vCPUs (Intel Xeon).", "Together these used 5.4 vCPU-hours."]}}